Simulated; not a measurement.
{"formula": "LaYAl", "space_group": "P-6m2", "property": "electric field gradients and quadrupole couplings", "method": {"name": "r²SCAN", "program": "dft", "known_error": "These runs use the DFT code's usual PAW data, as the ground state did."}, "notes": ["The gradients are for atoms at rest. Vzz is the tensor's principal value of largest size. A coupling is the size of eQVzz/h, for the isotope's tabulated quadrupole moment Q (Stone, IAEA, INDC(NDS)-0833, 2021). A site's number counts its element's sites in the structure's order.", "The gradients are those of the magnetic state, whose order, uneven filling of the orbitals or slight distortion can give a site a gradient or an asymmetry that the structure's symmetry forbids. Where it makes a site's atoms differ, the largest is given. An NQR line leaves out the hyperfine field of that order, which would split it."], "caution": "Some of these results are doubtful; see the notes after them.", "values": {"sites": {"La": {"Vzz_1e21_V_per_m2": 10.9, "asymmetry": 0.0, "isotope": "139La", "quadrupole_coupling_size_MHz": 54.2, "highest_NQR_line_MHz": 11.6}, "Y1": {"Vzz_1e21_V_per_m2": 2.27, "asymmetry": 0.0}, "Y2": {"Vzz_1e21_V_per_m2": -1.69, "asymmetry": 0.0}, "Al1": {"Vzz_1e21_V_per_m2": 0.25, "asymmetry": 0.0, "Vzz_axis": "along c (towards a neighbouring Y)", "isotope": "27Al", "quadrupole_coupling_size_MHz": 0.893, "highest_NQR_line_MHz": 0.268}, "Al2": {"Vzz_1e21_V_per_m2": 0.82, "asymmetry": 0.0, "Vzz_axis": "along c (towards a neighbouring Y)", "isotope": "27Al", "quadrupole_coupling_size_MHz": 2.9, "highest_NQR_line_MHz": 0.869}}}, "structure": {"cell": {"a": 5.418, "c": 6.776}, "sites": [["La", "2g", 0, 0, 0.2351], ["Y", "1c", "1/3", "2/3", 0], ["Y", "1f", "2/3", "1/3", 0.5], ["Al", "1d", "1/3", "2/3", 0.5], ["Al", "1e", "2/3", "1/3", 0]], "relaxed_in": "r²SCAN", "starting_structure": "a calculated one from the Alexandria database"}, "ground_state": {"method": "r²SCAN", "program": "dft", "energy_above_hull_meV_per_atom": 63, "magnetic_order": "antiferromagnetic"}, "notes_on_the_results": {"notes": ["By Löwdin's projections in the DFT code, Al1's p orbital along the axis of Vzz holds 0.85 electrons, and the two across it 0.84 each on average; Al2's p orbital along the axis of Vzz holds 0.84 electrons, and the two across it 0.83 each on average. These counts move charge from anions to cations, so they compare only between sites with like neighbours, and to about 0.03 electron. In our tests an imbalance of under 0.2 electron followed the gradient poorly.", "At La, Y1 and Y2, a coarser mesh of k-points may change the gradient by up to a quarter, or by 0.04 × 10²¹ V/m² where it is small.", "The remaining notes are on the crystal's structure and ground state.", "The crystal's relaxation began in space group P6_3/mmc with 6 atoms in the primitive cell, and didn't keep that symmetry.", "Only some starts reach its moments, and DFT often gives such a metal moments that the real one lacks, so this one's may not be real."]}, "run_times": {"this_property": ["r²SCAN single point with electric field gradients (12 atoms, 720 k-points, spin-polarised): 5.5 min on 4 vCPUs (Intel Xeon).", "r²SCAN single point with electric field gradients on a coarser k-mesh as a check (12 atoms, 324 k-points, spin-polarised): 4.0 min on 4 vCPUs (Intel Xeon).", "r²SCAN single point, 2 runs (12 atoms, 324 k-points, spin-polarised): 35 to 48 s each on 16 vCPUs (AMD EPYC).", "Together these used 60 vCPU-minutes."]}}